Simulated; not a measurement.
{"formula": "La3Cu2Sn4", "space_group": "C2/m", "property": "Mössbauer parameters", "of": {"nucleus": "119Sn"}, "method": {"name": "r²SCAN", "program": "dft", "known_error": "In our tests its isomer shifts missed 27 measured ones by 0.12 mm/s on average, and its splittings were typically a quarter off, and too large for tin(II)."}, "notes": ["The parameters are for atoms at rest. Velocities are for the γ ray of 23.87 keV. The splitting has the sign of eQVzz, for the excited level's tabulated quadrupole moment Q of −132 mb (Stone, IAEA, INDC(NDS)-0833, 2021). A site's number counts its element's sites in the structure's order.", "The isomer shift is against CaSnO₃ or SnO₂, from the density at the nucleus by a straight line that is fitted to the measured shifts of 27 sites. How well it ranks similar crystals hasn't been tested.", "Spin–orbit coupling is left out, which can move the gradients at and beside Sn. In our tests it moved some heavy elements' by next to nothing, and Bi's in Bi₂Se₃ by over half."], "caution": "The crystal's structure or ground state is in some doubt; see the notes after the results.", "values": {"sites": {"Sn1": {"isomer_shift_mm_per_s": 1.82, "quadrupole_splitting_mm_per_s": -1.32, "Vzz_1e21_V_per_m2": 15.4, "asymmetry": 0.46, "Vzz_axis": "at 63° to its shortest bond (to Cu)"}, "Sn2": {"isomer_shift_mm_per_s": 1.96, "quadrupole_splitting_mm_per_s": 1.64, "Vzz_1e21_V_per_m2": -19.6, "asymmetry": 0.2, "Vzz_axis": "at 60° to its shortest bond (to Cu)"}}, "mean_isomer_shift_mm_per_s": 1.89}, "structure": {"cell": {"a": 11.571, "b": 4.662, "c": 8.979, "beta": 105.07}, "sites": [["La", "2a", 0, 0, 0], ["La", "4i", 0.367, 0, 0.3142], ["Cu", "4i", 0.3186, 0, 0.6414], ["Sn", "4i", 0.0882, 0, 0.3986], ["Sn", "4i", 0.2923, 0, 0.925]], "relaxed_in": "r²SCAN", "starting_structure": "a calculated one from the Alexandria database"}, "ground_state": {"method": "r²SCAN", "program": "dft", "energy_above_hull_meV_per_atom": 23, "magnetic_order": "none"}, "notes_on_the_results": {"notes": ["By Löwdin's projections, Sn1's valence shell holds 1.41 s and 3.13 p electrons, of which the p orbital along the axis of Vzz holds 0.88 electrons, and the two across it 1.12 each on average; Sn2's valence shell holds 1.38 s and 2.93 p electrons, of which the p orbital along the axis of Vzz holds 1.15 electrons, and the two across it 0.89 each on average. These counts move charge from anions to cations, so they compare only between sites with like neighbours, and to about 0.03 electron. In our tests such counts followed large changes of a gradient, but not always those of about 10%. In a few test crystals an s electron was worth about +3.6 mm/s of shift, and a p electron −0.4.", "The remaining notes are on the crystal's structure and ground state.", "Started from a learned potential's guess instead, DFT relaxes the crystal into another form, with space group C2/m and 26.74 Å³ per atom, which is 23 meV per atom lower.", "The crystal lies 23 meV per atom above another structure of this formula, one from Alexandria in space group C2/m too but with its atoms arranged differently."]}, "run_times": {"this_property": ["r²SCAN single point with electric field gradients, 2 runs (9 atoms): 22 s (810 k-points) and 51 s (1,728 k-points) on 16 vCPUs (AMD EPYC).", "r²SCAN single point (9 atoms, 450 k-points): 22 s on 16 vCPUs (AMD EPYC).", "Together these used 25 vCPU-minutes."]}}